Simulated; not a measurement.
{"formula": "Ba8IrAu2", "space_group": "C2/m", "property": "Mössbauer parameters", "of": {"nucleus": "193Ir"}, "method": {"name": "r²SCAN", "program": "dft", "known_error": "These runs use's own PAW data, which differ from the ground state's."}, "notes": ["Spin–orbit coupling is left out, which can move the gradients at and beside Ir and Au. In our tests it moved some heavy elements' by next to nothing, and Bi's in Bi₂Se₃ by over half."], "caution": "The crystal's structure or ground state is in some doubt; see the notes after the results.", "structure": {"cell": {"a": 15.807, "b": 9.345, "c": 7.89, "beta": 109}, "sites": [["Ba", "4i", 0.121, 0, 0.7692], ["Ba", "4i", 0.3751, 0, 0.2609], ["Ba", "8j", 0.1213, 0.2278, 0.2467], ["Ir", "2a", 0, 0, 0], ["Au", "4i", 0.258, 0, 0.5247]], "relaxed_in": "r²SCAN", "starting_structure": "a calculated one from the Alexandria database"}, "values": {"sites": {"Ir": {"isomer_shift_mm_per_s": 3.2, "quadrupole_splitting_mm_per_s": -0.39, "Vzz_1e21_V_per_m2": -2.41, "asymmetry": 0.57, "Vzz_axis": "along b"}}}, "ground_state": {"method": "r²SCAN", "program": "dft", "energy_above_hull_meV_per_atom": null, "magnetic_order": "none", "kind_of_order_is_decided_in_this_method": false}, "notes_on_the_results": {"notes": ["The parameters are for atoms at rest. Velocities are for the γ ray of 73 keV. The splitting has the sign of eQVzz, for the ground level's tabulated quadrupole moment Q of +751 mb (Stone, IAEA, INDC(NDS)-0833, 2021).", "By Löwdin's projections in the DFT code, Ir's d orbitals hold 8.33 electrons, and dxy + dx²−y² − (dxz + dyz)/2 − dz² is −0.01, with z along the axis of Vzz. These counts move charge from anions to cations, so they compare only between sites with like neighbours, and to about 0.03 electron. A positive imbalance makes Vzz more positive, but uneven p orbitals, which aren't counted, often outweigh it.", "The isomer shift is against Ir metal, from the density at the nucleus by a straight line that is fitted to the measured shifts of 7 sites. So few sites make the known error itself unsure, and five of them are complex ions, which we calculated in salts of our own choice.", "The remaining notes are on the crystal's structure and ground state.", "Started from a learned potential's guess instead, DFT relaxes the crystal into another form, with space group C2/m and 47.92 Å³ per atom, which is 4 meV per atom lower.", "We don't give the energy above the hull, which is in doubt."]}, "run_times": {"this_property": ["r²SCAN single point with electric field gradients (11 atoms, 384 k-points): 2.7 min on 4 vCPUs (Intel Xeon).", "r²SCAN single point with electric field gradients on a coarser k-mesh as a check (11 atoms, 168 k-points): 3.2 min on 4 vCPUs (Intel Xeon).", "r²SCAN single point (11 atoms, 168 k-points): 22 s on 16 vCPUs (AMD EPYC).", "Together these used 29 vCPU-minutes."]}}